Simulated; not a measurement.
{"title": "Sb(CH₃)₃(g) → Sb(CH₃)₂* + CH₃*, at two bonded surface atoms (bare Al and bare As) on AlAs(110)", "sort": "dissociative adsorption", "process": "epitaxy on AlAs from the vapour, or its doping, pretreatment or contamination", "equation": "Sb(CH₃)₃(g) → Sb(CH₃)₂* + CH₃*", "surface": "AlAs(110): unreconstructed, and the face of cleavage rather than the usual one of growth. It is clean. The site is two bonded surface atoms (Al and As), which are bare. In the equation, * marks a group on the surface.", "molecules": ["trimethylantimony"], "series": [{"series": "dissociative adsorption, as the reaction changes (crystal: AlAs; face: (110); cover of the other sites: none; at two bonded surface atoms (bare Al and bare As))", "what_changes": "the reaction", "here": "Sb(CH₃)₃(g) → Sb(CH₃)₂* + CH₃*"}, {"series": "dissociative adsorption, as the crystal changes (reaction: Sb(CH₃)₃(g) → Sb(CH₃)₂* + CH₃*; face: (110); cover of the other sites: none; site: two bonded surface atoms)", "what_changes": "the crystal", "here": "AlAs, at two bonded surface atoms (bare Al and bare As)"}, {"series": "dissociative adsorption, as the face changes (reaction: Sb(CH₃)₃(g) → Sb(CH₃)₂* + CH₃*; crystal: AlAs; cover of the other sites: none)", "what_changes": "the face", "here": "(110), at two bonded surface atoms (bare Al and bare As)"}], "method": {"slab": "The slab has 5 atomic layers, and was built at the bulk's r²SCAN+rVV10 lattice constants. Its lowest layer is held, as is the underside's ending of H. The top's reconstruction and cover were chosen, and weren't tested against others. For this record DFT relaxed all but the 24 held atoms of the slab's 72 (Al₃₀As₃₀H₁₂), in a periodic cell of 12.02 by 11.33 Å at 90° (1.36 nm²) that is 27.5 Å high. Any DFT that went into making the slab beforehand, as for its lattice constants, was done in our DFT code, another plane-wave PAW code.", "dft": "Plane-wave PAW DFT in VASP 6.6.1, with a cutoff of 500 eV, a 2×2 mesh of k-points shifted from Γ by 0.5 and 0.5 of a step, Gaussian smearing of 0.02 eV and a dipole correction. Each gas is one molecule in a box, at the same cutoff. The PAW datasets are VASP's Al, As_d, C_GW_new, H_GW and Sb_GW, whose projectors are applied in real space on slabs. Structures were converged on r²SCAN+rVV10's own forces, to 0.03 eV/Å unless a doubt says otherwise, by our optimiser, in which a learned potential only chooses the next point. Each energy is then a single point from a fresh start, with its total moment held at a whole number. Where a closed shell on a slab had orbitals that polarise easily, or a narrow gap, a start with opposed moments was tried too, and a triplet if that won, if the gap was narrow or, in r²SCAN+rVV10, if one atom had filled and empty levels close together. A molecule with a small gap was tried at other total moments. Other methods began from r²SCAN+rVV10's moments, and on a slab kept an open shell's total. The lowest state is given, and that search can miss a lower one. The values in HSE06-D3(BJ), rev-vdW-DF2 and RPBE are such single points on r²SCAN+rVV10's structures, and not those methods' own minima or saddles. RPBE has no dispersion term, so can put a state that dispersion binds, as it does a large adsorbed molecule, far too high. Short launches in RPBE start each run, seed its spins, and print the charges of r²SCAN+rVV10's orbitals, which they then hold still. Their energies and forces, of which VASP can warn, aren't used.", "search": "Paths were searched with the potential PET-MAD (PET-MAD-S 1.6, learned from r²SCAN without spin), with D3(BJ) added. From 2 choices of reacting atoms it relaxed 103 poses with the bonds half made, tried to climb from 19 of them to saddles, and drove the bonds from 10 other starts, and found 14 paths, repeats included. The choices were of these sorts: Sb(CH₃)₂ goes to the Al atom and CH₃ to the As atom; Sb(CH₃)₂ goes to the As atom and CH₃ to the Al atom. 3 of the lowest paths were then tried in DFT. The record gives one that runs downhill from the gas if there is one, and otherwise the lowest, preferring those without side reactions. Each saddle has a negative curvature in DFT, and was followed down on both sides. A lower path, or another reaction altogether, may exist. Any barrier between the gas and the path's start wasn't searched for in DFT.", "zero_point_terms": "They are harmonic, from the vibrations of 19 atoms at and around the reacting bonds, with all the others held. Each is for r²SCAN+rVV10's own states, and needn't suit a method whose value is between others. DFT's are from central differences of 0.03 Å, which soften the turning of an X–H, so that a free H₂'s or HF's reads up to about 200i cm⁻¹. "}, "known_errors": ["This sort of step missed our check against measurements. Against 3 measured activation energies of hydrides' and HCl's sticking on Si(001) and Ge(001), with zero-point terms added and the lowest of our mechanisms for each, r²SCAN+rVV10 was off by 0.33 eV on average (98% of their mean size), and too low in each. On the same structures the error was 0.26 eV (77%) in HSE06-D3(BJ), 0.21 eV (62%) in rev-vdW-DF2, 0.19 eV (57%) in RPBE. An apparent activation energy of sticking is only a rough measure of the saddle's energy from the gas. These checks, and any counts of repeated searches, are from calculations in our DFT code, another code. On our DFT code's structures for 81 cases, VASP's barriers and energies differed from that code's by a mean 0.016 eV in r²SCAN+rVV10 (1.4% of their mean size), by 0.009 eV or less in HSE06-D3(BJ) and RPBE (under 1%), and by 0.031 eV in rev-vdW-DF2 (3%). In the 38 quickest of 64 cases that were repeated whole, r²SCAN+rVV10's values differed by a median 0.013 eV (1%). But three of those searches ended with another path or site, and had values up to fourfold, or 1.5 eV, apart.", "In 94 random steps of this kind, a second search with two to four times the tries found a path more than 0.1 eV lower, or one with no barrier, in 6, where barriers averaged 1.0 eV. Six slower ones hadn't ended, and neither search can find a mechanism that wasn't among its routes.", "In our DFT code, a finer k-mesh moved barriers and reaction energies by under 0.01 eV on average (under 1%), and by 0.17 eV at most.", "Energies are electronic ones, extrapolated to no smearing, with no zero-point, thermal or entropy terms and no spin–orbit coupling. They hold for this slab and coverage, and the slab's size wasn't varied for this case."], "doubts": ["Some of these results are doubtful; see the notes after them."], "reacting_bonds": {"site_and_mechanism": "Sb(CH₃)₂ goes to the As atom and CH₃ to the Al atom", "bonds_to_form": ["Sb73–As4", "C74–Al8"], "bonds_to_break": ["Sb73–C74"]}, "outcome": "One saddle was found on the path.", "values": [{"quantity": "barrier", "definition": "The energy of the saddle less that of the adsorbed complex. The path itself starts 0.89 eV above the latter, and no barrier between those two was calculated.", "eV": {"r²SCAN+rVV10": 1.58, "HSE06-D3(BJ)": 1.69, "rev-vdW-DF2": 1.45, "RPBE": 1.52}, "agreement": "The slab's 3 methods with dispersion span 0.24 eV, or 15% of r²SCAN+rVV10's value.", "zero_point_term_to_add_eV": {"r²SCAN+rVV10": -0.08}}, {"quantity": "saddle's energy from the gas", "definition": "The energy of the saddle less that of the reactants apart. It's negative where the saddle lies below the gas's level.", "eV": {"r²SCAN+rVV10": 0.31, "HSE06-D3(BJ)": 0.15, "rev-vdW-DF2": 0.34, "RPBE": 1.17}, "agreement": "The slab's 3 methods with dispersion agree on the sign, and span 0.19 eV, or 61% of r²SCAN+rVV10's value. RPBE, without dispersion, has the same sign as r²SCAN+rVV10.", "zero_point_term_to_add_eV": {"r²SCAN+rVV10": -0.03}}, {"quantity": "reverse barrier", "definition": "The energy of the saddle less that of the path's end.", "eV": {"r²SCAN+rVV10": 1.96, "HSE06-D3(BJ)": 2.15, "rev-vdW-DF2": 1.86, "RPBE": 1.66}, "agreement": "The slab's 3 methods with dispersion span 0.29 eV, or 15% of r²SCAN+rVV10's value.", "zero_point_term_to_add_eV": {"r²SCAN+rVV10": -0.04}}, {"quantity": "adsorption energy", "definition": "The energy of the adsorbed complex less that of the reactants apart. It's negative where the gas binds, before it reacts. Only places near the reacting sites were searched.", "eV": {"r²SCAN+rVV10": -1.27, "HSE06-D3(BJ)": -1.54, "rev-vdW-DF2": -1.12, "RPBE": -0.35}, "agreement": "The slab's 3 methods with dispersion agree on the sign, and span 0.42 eV, or 33% of r²SCAN+rVV10's value. RPBE, without dispersion, has the same sign as r²SCAN+rVV10.", "zero_point_term_to_add_eV": {"r²SCAN+rVV10": 0.05}}, {"quantity": "reaction energy", "definition": "The energy of the path's end less that of the reactants apart. It's negative where the step releases energy. The product is the minimum in which this path ends, and may not be the lowest.", "eV": {"r²SCAN+rVV10": -1.65, "HSE06-D3(BJ)": -2.0, "rev-vdW-DF2": -1.53, "RPBE": -0.49}, "agreement": "The slab's 3 methods with dispersion agree on the sign, and span 0.47 eV, or 28% of r²SCAN+rVV10's value. RPBE, without dispersion, has the same sign as r²SCAN+rVV10.", "zero_point_term_to_add_eV": {"r²SCAN+rVV10": 0.01}}, {"quantity": "reaction energy to the lowest product found", "definition": "The same equation's energy, to the lowest product of a separate search over sites and conformers, which a learned potential proposed and DFT relaxed. No path to that product was calculated. This case's series take this value. Its route or site, before it relaxed: Sb(CH₃)₂ goes to the As atom and CH₃ to the Al atom. In it As4 is bonded to Al7, Al16, Al8 and Sb73; Al8 is bonded to C74, As5, As20 and As4; Sb73 is bonded to C82, C78, As4 and Al1; C74 is bonded to H75, H77, H76 and Al8.", "eV": {"r²SCAN+rVV10": -1.75, "HSE06-D3(BJ)": -2.1, "rev-vdW-DF2": -1.62, "RPBE": -0.63}, "agreement": "The slab's 3 methods with dispersion agree on the sign, and span 0.48 eV, or 27% of r²SCAN+rVV10's value. RPBE, without dispersion, has the same sign as r²SCAN+rVV10."}], "rate_constants": {"about": "log₁₀ of rates in s⁻¹ over one saddle at one site, by harmonic transition-state theory. Each takes its method's energies, and r²SCAN+rVV10's quantum vibrations of the atoms that the zero-point terms cover, with those under 50 cm⁻¹ raised to that. The spread is that of the methods with dispersion. It isn't the whole error, since tunnelling, other paths, anharmonic motion and the other atoms' entropy are left out. None is given where a barrier is too low for the theory, or from a molecule that the method binds by under 3kT. They haven't been checked against measurements, and aren't rates of growth or etching.", "tables": [{"of": "From the gas over the saddle. It's for a free site and an ideal gas at 1 Torr, and holds while adsorbed molecules mostly desorb again. None is given where they would mostly fill the site.", "rates": [{"celsius": 400, "log10_per_second": {"r²SCAN+rVV10": -1.6, "HSE06-D3(BJ)": -0.4, "rev-vdW-DF2": -1.8, "RPBE": -8.0}, "spread_in_decades": 1.4}, {"celsius": 550, "log10_per_second": {"r²SCAN+rVV10": -1.1, "HSE06-D3(BJ)": -0.1, "rev-vdW-DF2": -1.2, "RPBE": -6.3}, "spread_in_decades": 1.1}, {"celsius": 700, "log10_per_second": {"r²SCAN+rVV10": -0.6, "HSE06-D3(BJ)": 0.2, "rev-vdW-DF2": -0.8, "RPBE": -5.1}, "spread_in_decades": 1.0}]}, {"of": "From the adsorbed complex over the saddle. The molecule can desorb instead, so this doesn't rank gases by how readily they react.", "rates": [{"celsius": 400, "log10_per_second": {"r²SCAN+rVV10": 1.7, "HSE06-D3(BJ)": 0.8, "rev-vdW-DF2": 2.6, "RPBE": 2.2}, "spread_in_decades": 1.8}, {"celsius": 550, "log10_per_second": {"r²SCAN+rVV10": 3.8, "HSE06-D3(BJ)": 3.1, "rev-vdW-DF2": 4.6, "RPBE": 4.2}, "spread_in_decades": 1.5}, {"celsius": 700, "log10_per_second": {"r²SCAN+rVV10": 5.2, "HSE06-D3(BJ)": 4.7, "rev-vdW-DF2": 5.9, "RPBE": 5.6}, "spread_in_decades": 1.2}]}, {"of": "Backwards from the path's end over the saddle.", "rates": [{"celsius": 400, "log10_per_second": {"r²SCAN+rVV10": -1.9, "HSE06-D3(BJ)": -3.3, "rev-vdW-DF2": -1.2, "RPBE": 0.3}, "spread_in_decades": 2.1}, {"celsius": 550, "log10_per_second": {"r²SCAN+rVV10": 0.7, "HSE06-D3(BJ)": -0.4, "rev-vdW-DF2": 1.3, "RPBE": 2.6}, "spread_in_decades": 1.7}, {"celsius": 700, "log10_per_second": {"r²SCAN+rVV10": 2.6, "HSE06-D3(BJ)": 1.6, "rev-vdW-DF2": 3.1, "RPBE": 4.1}, "spread_in_decades": 1.5}]}]}, "notes": ["HSE06-D3(BJ)'s exact exchange is on VASP's coarser grid (PRECFOCK = Fast). "], "states": {"about": "All of these are r²SCAN+rVV10's, unless a key names another method. An atom's number is its place in the cell, and a bonded neighbour is any atom within about 1.3 times the sum of the covalent radii, which at a saddle can be a mere contact. Energies count from the surface before the step, with any arriving gas far away. An imaginary wavenumber is from DFT's curvature along a direction that the optimiser's model gave, so its size is roughly a lower limit. A slab's gap and edges are those of the whole thin slab at its k-points, surface states and underside included, so they aren't the material's own. Those points omit Γ, so they can overstate even the slab's gap, and serve only to compare states. Where a molecule has no bound empty level, its LUMO is a state of its box. The dipole is the whole cell's, and is positive where its positive end is on top. Bader's charges are from VASP's smooth valence density, in basins that critic2 found, and in tests lay up to 0.23 e from those of our DFT code (about 6% of Si's, and 10% of H's). ", "in_order": [{"state": "the surface before the step", "is": "a minimum", "bonded_neighbours_Å": {"As4": "Al7 2.41, Al8 2.41, Al16 2.46", "Al8": "As5 2.41, As20 2.41, As4 2.41"}, "bader_charges_e": {"As4": -1.83, "Al8": 1.88}, "gap_eV": {"r²SCAN+rVV10": 1.85, "HSE06-D3(BJ)": 2.2}, "band_edges_from_the_vacuum_eV": {"r²SCAN+rVV10": {"highest_filled": -5.82, "lowest_empty": -3.97}, "HSE06-D3(BJ)": {"highest_filled": -6.0, "lowest_empty": -3.81}}, "dipole_e_Å": 0.06}, {"state": "the arriving gas", "is": "a molecule of SbC₃H₉", "lengths_Å": {"Sb73–C74": 2.17}, "bonded_neighbours_Å": {"Sb73": "C78 2.17, C82 2.17, C74 2.17", "C74": "H77 1.09, H75 1.09, H76 1.09, Sb73 2.17"}, "bader_charges_e": {"Sb73": 1.02, "C74": -0.29}, "homo_lumo_gap_eV": {"r²SCAN+rVV10": 5.34, "HSE06-D3(BJ)": 5.56}}, {"state": "the adsorbed complex", "is": "a minimum off the path, the lowest that was found with the gas whole, which may lie at another site", "energy_eV": -1.27, "lengths_Å": {"Sb73–C74": 2.14, "Sb73–Al8": 2.76, "Sb73–As5": 3.68}, "bonded_neighbours_Å": {"As5": "Al9 2.40, Al17 2.43, Al8 2.46", "Al8": "As20 2.44, As4 2.46, As5 2.46, Sb73 2.76", "Sb73": "C78 2.14, C82 2.14, C74 2.14, Al8 2.76", "C74": "H77 1.09, H75 1.09, H76 1.09, Sb73 2.14"}, "bader_charges_e": {"As5": -1.84, "Al8": 1.92, "Sb73": 0.88, "C74": -0.4, "sum over the atoms from the gas": 0.04}, "gap_eV": {"r²SCAN+rVV10": 1.89, "HSE06-D3(BJ)": 2.25}, "dipole_e_Å": 0.69, "other_bonds_since_the_reactants": "Al8–Sb73 formed"}, {"state": "the path's start", "is": "a minimum", "energy_eV": -0.38, "lengths_Å": {"Sb73–As4": 3.88, "C74–Al8": 2.76, "Sb73–C74": 2.18}}, {"state": "the saddle", "is": "a saddle", "energy_eV": 0.31, "lengths_Å": {"Sb73–As4": 3.07, "C74–Al8": 2.04, "Sb73–C74": 2.81}, "angles_deg": {"C74–Sb73–As4": 71, "Sb73–C74–Al8": 80}, "bonded_neighbours_Å": {"As4": "Al7 2.39, Al16 2.42, Al8 2.45, Sb73 3.07", "Al8": "C74 2.04, As4 2.45, As5 2.46, As20 2.47, Sb73 3.18", "Sb73": "C82 2.16, C78 2.17, As4 3.07, Al8 3.18", "C74": "H77 1.09, H75 1.09, H76 1.11, Al8 2.04"}, "bader_charges_e": {"As4": -1.81, "Al8": 2.08, "Sb73": 1.1, "C74": -0.6, "sum over the atoms from the gas": -0.18}, "gap_eV": {"r²SCAN+rVV10": 1.35, "HSE06-D3(BJ)": 1.74}, "dipole_e_Å": 0.7}, {"state": "the path's end", "is": "a minimum", "energy_eV": -1.65, "lengths_Å": {"Sb73–As4": 2.65, "C74–Al8": 1.96, "Sb73–C74": 4.79}, "bonded_neighbours_Å": {"As4": "Al7 2.47, Al16 2.48, Al8 2.55, Sb73 2.65", "Al8": "C74 1.96, As5 2.46, As20 2.47, As4 2.55", "Sb73": "C78 2.15, C82 2.16, As4 2.65, Al2 3.05", "C74": "H76 1.10, H75 1.10, H77 1.10, Al8 1.96"}, "bader_charges_e": {"As4": -1.52, "Al8": 2.09, "Sb73": 0.76, "C74": -0.59, "sum over the atoms from the gas": -0.52}, "gap_eV": {"r²SCAN+rVV10": 1.87, "HSE06-D3(BJ)": 2.23}, "dipole_e_Å": 0.53, "other_bonds_since_the_reactants": "Al2–Sb73 formed"}]}, "structures": {"about": "Positions in Å of the reacting groups and the atoms that hold them, with the vacuum along +z. The slab is periodic in its plane, so two bonded atoms may be printed a cell apart. The minima and saddles are r²SCAN+rVV10's.", "the path's start": "Al2 4.01 -0.49 14.82; As4 2.00 3.99 15.49; As5 6.02 3.99 15.50; Al7 0.00 5.16 14.83; Al8 4.01 5.24 14.94; Al16 2.00 2.78 13.36; As20 4.01 7.01 13.29; Sb73 3.67 5.22 18.77; C74 3.99 6.75 17.25; H75 4.97 6.65 16.76; H76 3.16 6.73 16.53; H77 3.96 7.75 17.69; C78 4.58 6.43 20.32; H79 4.43 5.95 21.29; H80 5.65 6.51 20.14; H81 4.13 7.42 20.33; C82 1.66 5.93 19.17; H83 1.64 7.02 19.14; H84 0.98 5.53 18.41; H85 1.34 5.58 20.15", "the saddle": "Al2 4.01 -0.49 14.83; As4 1.98 4.09 15.32; As5 6.03 4.01 15.45; Al7 -0.08 5.21 14.82; Al8 4.03 5.43 15.24; Al16 2.00 2.73 13.31; As20 4.02 7.00 13.34; Sb73 3.58 3.76 17.91; C74 3.81 6.41 17.02; H75 4.77 6.77 17.40; H76 3.32 7.23 16.45; H77 3.12 6.30 17.86; C78 4.88 4.75 19.33; H79 5.05 4.01 20.13; H80 5.84 4.97 18.86; H81 4.45 5.65 19.76; C82 1.80 4.19 19.05; H83 1.62 5.27 19.12; H84 0.94 3.71 18.59; H85 1.96 3.80 20.06", "the path's end": "Al2 3.88 -0.22 15.04; As4 2.13 4.15 15.19; As5 6.02 3.95 15.50; Al7 -0.11 5.12 14.88; Al8 4.21 5.62 15.39; Al16 2.04 2.74 13.15; As20 4.02 6.99 13.34; Sb73 2.68 2.03 16.70; C74 4.02 6.62 17.06; H75 4.92 7.21 17.27; H76 3.18 7.32 17.02; H77 3.86 5.94 17.91; C78 3.44 2.97 18.49; H79 3.52 2.19 19.25; H80 4.42 3.39 18.29; H81 2.74 3.74 18.81; C82 0.73 1.55 17.48; H83 0.46 2.29 18.24; H84 -0.02 1.59 16.68; H85 0.76 0.55 17.92"}, "notes_on_the_results": {"doubts": ["The path's start lies 0.89 eV above the adsorbed complex. No path up to it was converged, so a higher saddle may lie there. Or a much easier way may start from that complex."]}, "run_times": ["relaxations with the learned potential PET-MAD and D3(BJ) (72 atoms): 24 s on 8 vCPUs (AMD EPYC).", "search for the step's paths with the learned potential PET-MAD and D3(BJ) (85 atoms): 2,315 s on 16 vCPUs (Intel Xeon).", "r²SCAN+rVV10 relaxation in VASP, with the learned potential PET-MAD choosing the steps, 6 runs (72 to 85 atoms): 603 to 1,122 s each on 32 vCPUs (AMD EPYC, Intel Xeon).", "r²SCAN+rVV10 single point in VASP, after a rough start in RPBE, 9 runs (72 to 85 atoms): 379 to 2,250 s each on 32 vCPUs (AMD EPYC, Intel Xeon).", "r²SCAN+rVV10 relaxation of a molecule in VASP, with the learned potential PET-MAD choosing the steps, 2 runs (13 atoms): 214 to 2,487 s each on 8 vCPUs (AMD EPYC, Intel Xeon).", "r²SCAN+rVV10 single point of a molecule in VASP, after a rough start in RPBE (13 atoms): 165 s on 8 vCPUs (AMD EPYC).", "r²SCAN+rVV10 search for saddles and their ends in VASP, with the learned potential PET-MAD choosing the steps (85 atoms): 10,573 s on 32 vCPUs (Intel Xeon).", "rev-vdW-DF2 single point of a molecule in VASP, after a rough start in RPBE (13 atoms): 68 s on 8 vCPUs (AMD EPYC).", "RPBE single point of a molecule in VASP, after a rough start in RPBE (13 atoms): 42 s on 8 vCPUs (AMD EPYC).", "HSE06-D3(BJ) single point of a molecule in VASP, after a rough start in RPBE (13 atoms): 60 s on 8 vCPUs (AMD EPYC).", "rev-vdW-DF2 single point in VASP, after a rough start in RPBE, 5 runs (72 to 85 atoms): 587 to 841 s each on 32 vCPUs (AMD EPYC, Intel Xeon).", "RPBE single point in VASP, after a rough start in RPBE, 5 runs (72 to 85 atoms): 375 to 741 s each on 32 vCPUs (AMD EPYC, Intel Xeon).", "HSE06-D3(BJ) single point in VASP, after a rough start in RPBE, 5 runs (72 to 85 atoms): 1,959 to 22,412 s each on 32 vCPUs (AMD EPYC, Intel Xeon).", "r²SCAN+rVV10 force constants by finite differences in VASP, 4 runs (72 to 85 atoms): 4,753 to 23,590 s each on 32 vCPUs (AMD EPYC, Intel Xeon).", "r²SCAN+rVV10 force constants by finite differences in VASP (13 atoms): 3,002 s on 8 vCPUs (Intel Xeon).", "search for the lowest product with the learned potential PET-MAD and D3(BJ) (85 atoms): 229 s on 16 vCPUs (Intel Xeon)."]}